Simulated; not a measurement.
{"formula": "KBr2F8", "space_group": "C2/m", "property": "relaxed structure and formation energy", "method": {"name": "r²SCAN+rVV10", "program": "dft", "known_error": "On layered crystals in our tests, it missed measured formation enthalpies by 0.08 eV per atom and volumes by 1.9% on average; but in 131 F-rich crystals, r²SCAN+rVV10, mostly without a U, made every volume smaller than the measured one, by 6% on average."}, "notes": ["A learned potential took the relaxation's first steps, and DFT finished it. No distortion of lower symmetry was looked for, except any that an order of spins or orbitals brings, so the crystal may be unstable against one.", "The hull is built from a list of measured and predicted phases of these elements, in the same method. Most of those were relaxed by a learned potential and then loosely by DFT, which in a few left the potential's cell as it was.", "A label such as F1 counts that element's sites, in the structure's order.", "The formation energy is relative to bcc K, solid Br₂ and F₂ molecules.", "Its gap is called direct or indirect in the zone of the magnetic cell, which is twice as large as the crystal's primitive cell and folds its bands.", "r²SCAN+rVV10 can choose the wrong magnetic order, or give one to a crystal that really has none."], "caution": "Some of these results are doubtful; see the notes after them.", "values": {"formation_energy_eV_per_atom": -1.372, "energy_above_hull_meV_per_atom": 56, "cohesive_energy_eV_per_atom": 2.37, "band_gap_eV": 0.45, "gap_is_direct": false, "least_direct_gap_eV": 0.51, "density_g_per_cm3": 3.1, "volume_Å3_per_atom": 17.1, "magnetic_order": "antiferromagnetic", "kind_of_order_is_decided_in_this_method": true, "net_moment_μB_per_formula_unit": 0.0, "dimensions_of_bonding": 2, "is_polar": false, "nearest_neighbours_Å": {"Br–F": 1.85, "K–F": 2.63}, "neighbours": {"K": "8 F (4 at 2.63, 2 at 2.67 and 2 at 2.68 Å) [KF₈ cube]", "Br": "4 F (1 at 1.85, 2 at 1.86 and 1 at 1.88 Å) [BrF₄ square]", "F1": "1 Br at 1.85 Å and 1 K at 2.68 Å", "F2": "1 Br at 1.88 Å and 1 K at 2.67 Å", "F3": "1 Br at 1.86 Å and 1 K at 2.63 Å"}, "lowest_mixture_of_other_formulas": [{"formula": "KBr2F7", "space_group": "P2_1/c", "share_of_atoms": 0.455, "formation_energy_eV_per_atom": -1.454, "structure_is_by_analogy": true}, {"formula": "KBrF4", "space_group": "I4/mcm", "share_of_atoms": 0.273, "formation_energy_eV_per_atom": -1.779, "structure_is_from": "the Materials Project"}, {"formula": "BrF5", "space_group": "P-1", "share_of_atoms": 0.273, "formation_energy_eV_per_atom": -1.036, "structure_is_by_analogy": true}], "energy_above_that_mixture_meV_per_atom": 56}, "structure": {"cell": {"a": 8.178, "b": 8.044, "c": 6.475, "beta": 117.98}, "sites": [["K", "2a", 0, 0, 0], ["Br", "4i", 0.3965, 0, 0.7261], ["F", "4i", 0.1758, 0, 0.74], ["F", "4i", 0.3682, 0, 0.2586], ["F", "8j", 0.098, 0.2688, 0.2615]], "relaxed_in": "r²SCAN+rVV10", "before_relaxation": {"source": "a calculated one from the Alexandria database", "space_group": "C2/m", "cell": {"a": 8.456, "b": 8.271, "c": 6.541, "beta": 114.55}, "sites": [["K", "2a", 0, 0, 0], ["Br", "4i", 0.4088, 0, 0.7308], ["F", "4i", 0.1923, 0, 0.7469], ["F", "4i", 0.3644, 0, 0.2659], ["F", "8j", 0.0882, 0.2719, 0.2604]]}}, "notes_on_the_results": {"notes": ["The strongest bonds, judged by their lengths, form layers, and the shortest contact between those is F–F at 2.85 Å.", "Another structure of this formula, one from Alexandria in space group P-1, lies 5 meV per atom below the crystal. That structure has a formation energy of −1.378 eV per atom and 15.8 Å³ per atom, and is listed with 11 atoms in its primitive cell. On its own mesh of k-points, that structure's gap is 0.2 eV in r²SCAN+rVV10 (a full calculation may find another magnetic order, and a gap that differs by about 1 eV).", "In r²SCAN+rVV10, a gap as narrow as this crystal's is often half the real one, or less."]}, "run_times": {"relaxation_and_ground_state": ["The learned potential PET-MAD, first guess at the structure, which DFT may not use (11 atoms): 11 s on 4 vCPUs (AMD EPYC).", "r²SCAN+rVV10 single point, 7 runs (11 atoms): from 4 s (75 k-points, light settings) to 24 s (45 k-points, spin-polarised) on 4 vCPUs, summing to 86 s.", "r²SCAN+rVV10 single point, 8 runs (22 atoms, spin-polarised, light settings): from 7 s to 42 s (both of those: 36 k-points) on 16 vCPUs, summing to 2.3 min.", "r²SCAN+rVV10 relaxation, 8 runs: from 14 s (11 atoms, 100 k-points, spin-polarised, 2 steps) to 2.9 min (11 atoms, 100 k-points, spin-polarised, 13 steps) on 16 vCPUs, summing to 7.8 min.", "r²SCAN+rVV10 single point with band energies, 2 runs (22 atoms, 120 k-points, spin-polarised): 24 s (bands at 79 k-points) and 62 s (bands at 133 k-points) on 16 vCPUs (AMD EPYC).", "Together these used 3.2 vCPU-hours."]}}